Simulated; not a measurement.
{"series": "A free film of monoclinic (P2₁/c) Hf0.5Zr0.5O2 with (011) faces, at its crystal's own lattice, bare", "what_changes": "the thickness", "about": "These values are gathered from the members' own records, and the series may have further members that aren't given here. A pair of members is compared in the methods that have both. The methods disagree on it if two put it in opposite orders, each by more than any stated margin, and it's otherwise too close to tell if one is within that margin. Signs are counted likewise. A percentage is null where the mean size is within the margin. Agreement between methods doesn't show that they're right.", "quantities": [{"quantity": "the mean surface energy of its two faces, in J/m²", "methods_and_checks": ["Single points, in VASP unless another code is named, on r²SCAN+rVV10 structures that the learned potential PET-MAD searched, at 0 K with static nuclei. One-shot HSE06 is HSE06's energy and levels on r²SCAN+rVV10's orbitals, without self-consistency. r²SCAN+rVV10's bare surface energies, as means over Wulff shapes, against 17 measured on oxides, nearly all by calorimetry on powders: 28% off on average (our mark is 25%), and 7 are too large in size; the changes between them are 79% off (mark 50%), and 37 of 49 go the right way. This missed our marks. The measurements disagree too: monoclinic ZrO2 has 3.45 J/m² by its heat of solution (Radha et al., 2009), and 1.93 by that of adsorbing water (Drazin and Castro, 2015). r²SCAN+rVV10's shifts of the outer atoms, against 18 from diffraction on TiO2, Al2O3, MgO and ZnO: 64% off on average (our mark is 40%), and 12 are too large in size; 16 of 18 have the right sign. This missed our marks. A search with twice the effort, from another seed, found a lower form, by over 0.02 J/m², in 0 of 40 bare films that keep their phase. The largest gain was 0.00 J/m², or 0% of their mean surface energy. The records give the forms so found, but a film with no such start may have missed as much."], "members": [{"member": "3 layers", "note": "Its cut leaves two unlike faces.", "r²SCAN+rVV10": 1.97, "r²SCAN": 1.744, "PBEsol": 1.646, "LDA": 1.898, "one-shot HSE06": 1.616, "HSE06": 1.613}, {"member": "4 layers", "r²SCAN+rVV10": 1.816, "r²SCAN": 1.6, "PBEsol": 1.492, "LDA": 1.686, "one-shot HSE06": 1.477, "HSE06": 1.474}, {"member": "5 layers", "note": "Its cut leaves two unlike faces.", "r²SCAN+rVV10": 2.034, "r²SCAN": 1.803, "PBEsol": 1.703, "LDA": 1.94, "one-shot HSE06": 1.683, "HSE06": 1.679}, {"member": "6 layers", "r²SCAN+rVV10": 1.882, "r²SCAN": 1.661, "PBEsol": 1.554, "LDA": 1.752, "one-shot HSE06": 1.542, "HSE06": 1.54}, {"member": "7 layers", "note": "Its cut leaves two unlike faces.", "r²SCAN+rVV10": 2.034, "r²SCAN": 1.8, "PBEsol": 1.7, "LDA": 1.936, "one-shot HSE06": 1.681, "HSE06": 1.677, "PBEsol in Quantum ESPRESSO": 1.702}, {"member": "8 layers", "r²SCAN+rVV10": 1.888, "r²SCAN": 1.666, "PBEsol": 1.559, "LDA": 1.757, "one-shot HSE06": 1.547, "HSE06": 1.544}, {"member": "10 layers", "r²SCAN+rVV10": 1.89, "r²SCAN": 1.667, "PBEsol": 1.56, "LDA": 1.76, "one-shot HSE06": 1.548}, {"member": "12 layers", "r²SCAN+rVV10": 1.889, "r²SCAN": 1.665, "PBEsol": 1.559, "LDA": 1.76, "one-shot HSE06": 1.545}, {"member": "16 layers", "r²SCAN+rVV10": 1.888, "r²SCAN": 1.664, "PBEsol": 1.558, "LDA": 1.757, "one-shot HSE06": 1.545, "PBEsol in Quantum ESPRESSO": 1.564}], "agreement": {"margin": 0.02, "all methods": {"on_each_member's_sign": {"agree": 9, "disagree": 0}, "on_each_pair's_order": {"agree": 25, "disagree": 0, "too_close_to_tell": 11}}, "r²SCAN against r²SCAN+rVV10": {"on_each_member's_sign": {"agree": 9, "disagree": 0}, "on_each_pair's_order": {"agree": 25, "disagree": 0, "too_close_to_tell": 11}, "mean_difference": -0.225, "mean_absolute_difference_as_percent_of_the_mean_size": 11.7, "mean_absolute_difference_in_changes_between_members_as_percent_of_their_mean_size": 7.4}, "PBEsol against r²SCAN+rVV10": {"on_each_member's_sign": {"agree": 9, "disagree": 0}, "on_each_pair's_order": {"agree": 25, "disagree": 0, "too_close_to_tell": 11}, "mean_difference": -0.329, "mean_absolute_difference_as_percent_of_the_mean_size": 17.1, "mean_absolute_difference_in_changes_between_members_as_percent_of_their_mean_size": 4.4}, "LDA against r²SCAN+rVV10": {"on_each_member's_sign": {"agree": 9, "disagree": 0}, "on_each_pair's_order": {"agree": 25, "disagree": 0, "too_close_to_tell": 11}, "mean_difference": -0.116, "mean_absolute_difference_as_percent_of_the_mean_size": 6.0, "mean_absolute_difference_in_changes_between_members_as_percent_of_their_mean_size": 27.6}, "one-shot HSE06 against r²SCAN+rVV10": {"on_each_member's_sign": {"agree": 9, "disagree": 0}, "on_each_pair's_order": {"agree": 25, "disagree": 0, "too_close_to_tell": 11}, "mean_difference": -0.345, "mean_absolute_difference_as_percent_of_the_mean_size": 18.0, "mean_absolute_difference_in_changes_between_members_as_percent_of_their_mean_size": 8.1}, "HSE06 against r²SCAN+rVV10": {"on_each_member's_sign": {"agree": 6, "disagree": 0}, "on_each_pair's_order": {"agree": 13, "disagree": 0, "too_close_to_tell": 2}, "mean_difference": -0.349, "mean_absolute_difference_as_percent_of_the_mean_size": 18.0, "mean_absolute_difference_in_changes_between_members_as_percent_of_their_mean_size": 8.0}, "PBEsol in Quantum ESPRESSO against r²SCAN+rVV10": {"on_each_member's_sign": {"agree": 2, "disagree": 0}, "on_each_pair's_order": {"agree": 1, "disagree": 0}, "mean_difference": -0.328, "mean_absolute_difference_as_percent_of_the_mean_size": 16.7, "mean_absolute_difference_in_changes_between_members_as_percent_of_their_mean_size": 5.5}}}, {"quantity": "the film's energy over the compound's usual crystal, in meV per cation", "methods_and_checks": ["Single points, in VASP unless another code is named, on r²SCAN+rVV10 structures that the learned potential PET-MAD searched, at 0 K with static nuclei. One-shot HSE06 is HSE06's energy and levels on r²SCAN+rVV10's orbitals, without self-consistency. r²SCAN+rVV10's bare surface energies, as means over Wulff shapes, against 17 measured on oxides, nearly all by calorimetry on powders: 28% off on average (our mark is 25%), and 7 are too large in size; the changes between them are 79% off (mark 50%), and 37 of 49 go the right way. This missed our marks. The measurements disagree too: monoclinic ZrO2 has 3.45 J/m² by its heat of solution (Radha et al., 2009), and 1.93 by that of adsorbing water (Drazin and Castro, 2015). r²SCAN+rVV10's shifts of the outer atoms, against 18 from diffraction on TiO2, Al2O3, MgO and ZnO: 64% off on average (our mark is 40%), and 12 are too large in size; 16 of 18 have the right sign. This missed our marks. A search with twice the effort, from another seed, found a lower form, by over 0.02 J/m², in 0 of 40 bare films that keep their phase. The largest gain was 0.00 J/m², or 0% of their mean surface energy. The records give the forms so found, but a film with no such start may have missed as much."], "members": [{"member": "3 layers", "note": "Its cut leaves two unlike faces.", "r²SCAN+rVV10": 1540.9, "r²SCAN": 1364.3, "PBEsol": 1287.4, "LDA": 1484.8, "one-shot HSE06": 1264.2, "HSE06": 1261.3}, {"member": "4 layers", "r²SCAN+rVV10": 1065.2, "r²SCAN": 938.7, "PBEsol": 875.1, "LDA": 989.2, "one-shot HSE06": 866.3, "HSE06": 864.9}, {"member": "5 layers", "note": "Its cut leaves two unlike faces.", "r²SCAN+rVV10": 954.3, "r²SCAN": 846.0, "PBEsol": 799.4, "LDA": 910.5, "one-shot HSE06": 789.6, "HSE06": 787.9}, {"member": "6 layers", "r²SCAN+rVV10": 735.9, "r²SCAN": 649.6, "PBEsol": 607.6, "LDA": 685.3, "one-shot HSE06": 603.1, "HSE06": 602.1}, {"member": "7 layers", "note": "Its cut leaves two unlike faces.", "r²SCAN+rVV10": 681.7, "r²SCAN": 603.3, "PBEsol": 569.9, "LDA": 649.1, "one-shot HSE06": 563.3, "HSE06": 562.0}, {"member": "8 layers", "r²SCAN+rVV10": 553.8, "r²SCAN": 488.7, "PBEsol": 457.2, "LDA": 515.3, "one-shot HSE06": 453.7, "HSE06": 453.0}, {"member": "10 layers", "r²SCAN+rVV10": 443.4, "r²SCAN": 391.1, "PBEsol": 366.0, "LDA": 412.8, "one-shot HSE06": 363.2}, {"member": "12 layers", "r²SCAN+rVV10": 369.4, "r²SCAN": 325.5, "PBEsol": 304.8, "LDA": 344.1, "one-shot HSE06": 302.1}, {"member": "16 layers", "r²SCAN+rVV10": 276.9, "r²SCAN": 244.0, "PBEsol": 228.4, "LDA": 257.7, "one-shot HSE06": 226.5}], "agreement": {"margin": 3.0, "all methods": {"on_each_member's_sign": {"agree": 9, "disagree": 0}, "on_each_pair's_order": {"agree": 36, "disagree": 0}}, "r²SCAN against r²SCAN+rVV10": {"on_each_member's_sign": {"agree": 9, "disagree": 0}, "on_each_pair's_order": {"agree": 36, "disagree": 0}, "mean_difference": -85.6, "mean_absolute_difference_as_percent_of_the_mean_size": 11.6, "mean_absolute_difference_in_changes_between_members_as_percent_of_their_mean_size": 11.5}, "PBEsol against r²SCAN+rVV10": {"on_each_member's_sign": {"agree": 9, "disagree": 0}, "on_each_pair's_order": {"agree": 36, "disagree": 0}, "mean_difference": -125.0, "mean_absolute_difference_as_percent_of_the_mean_size": 17.0, "mean_absolute_difference_in_changes_between_members_as_percent_of_their_mean_size": 16.6}, "LDA against r²SCAN+rVV10": {"on_each_member's_sign": {"agree": 9, "disagree": 0}, "on_each_pair's_order": {"agree": 36, "disagree": 0}, "mean_difference": -41.4, "mean_absolute_difference_as_percent_of_the_mean_size": 5.6, "mean_absolute_difference_in_changes_between_members_as_percent_of_their_mean_size": 4.4}, "one-shot HSE06 against r²SCAN+rVV10": {"on_each_member's_sign": {"agree": 9, "disagree": 0}, "on_each_pair's_order": {"agree": 36, "disagree": 0}, "mean_difference": -132.0, "mean_absolute_difference_as_percent_of_the_mean_size": 18.0, "mean_absolute_difference_in_changes_between_members_as_percent_of_their_mean_size": 18.0}, "HSE06 against r²SCAN+rVV10": {"on_each_member's_sign": {"agree": 6, "disagree": 0}, "on_each_pair's_order": {"agree": 15, "disagree": 0}, "mean_difference": -167.0, "mean_absolute_difference_as_percent_of_the_mean_size": 18.1, "mean_absolute_difference_in_changes_between_members_as_percent_of_their_mean_size": 18.5}}}, {"quantity": "the film's gap, in eV", "methods_and_checks": ["Single points, in VASP unless another code is named, on r²SCAN+rVV10 structures that the learned potential PET-MAD searched, at 0 K with static nuclei. One-shot HSE06 is HSE06's energy and levels on r²SCAN+rVV10's orbitals, without self-consistency. The crystals' ionisation energies in HSE06, one-shot or self-consistent, against 9 from photoemission on oxides and GaN: 7% off on average (our mark is 10%), and 3 are too large in size; the changes between them are 71% off (mark 50%), and 24 of 27 go the right way. This missed our marks. A search with twice the effort, from another seed, found a lower form, by over 0.02 J/m², in 0 of 40 bare films that keep their phase. The largest gain was 0.00 J/m², or 0% of their mean surface energy. The records give the forms so found, but a film with no such start may have missed as much. One-shot gaps are wider than self-consistent ones by 10% in TiO2, 32% in CeO2, and within 5% of them in our other compounds that had both."], "members": [{"member": "3 layers", "note": "Its cut leaves two unlike faces.", "r²SCAN+rVV10": 3.83, "one-shot HSE06": 4.97, "HSE06": 4.84}, {"member": "4 layers", "r²SCAN+rVV10": 4.3, "one-shot HSE06": 5.5, "HSE06": 5.38}, {"member": "5 layers", "note": "Its cut leaves two unlike faces.", "r²SCAN+rVV10": 3.98, "one-shot HSE06": 5.17, "HSE06": 5.06}, {"member": "6 layers", "r²SCAN+rVV10": 4.21, "one-shot HSE06": 5.4, "HSE06": 5.27}, {"member": "7 layers", "note": "Its cut leaves two unlike faces.", "r²SCAN+rVV10": 3.95, "one-shot HSE06": 5.14, "HSE06": 5.03}, {"member": "8 layers", "r²SCAN+rVV10": 4.2, "one-shot HSE06": 5.4, "HSE06": 5.27}, {"member": "10 layers", "r²SCAN+rVV10": 4.2, "one-shot HSE06": 5.39}, {"member": "12 layers", "r²SCAN+rVV10": 4.2, "one-shot HSE06": 5.39}, {"member": "16 layers", "r²SCAN+rVV10": 4.19, "one-shot HSE06": 5.38}], "agreement": {"margin": 0.05, "all methods": {"on_each_member's_sign": {"agree": 9, "disagree": 0}, "on_each_pair's_order": {"agree": 25, "disagree": 0, "too_close_to_tell": 11}}, "one-shot HSE06 against r²SCAN+rVV10": {"on_each_member's_sign": {"agree": 9, "disagree": 0}, "on_each_pair's_order": {"agree": 25, "disagree": 0, "too_close_to_tell": 11}, "mean_difference": 1.19, "mean_absolute_difference_as_percent_of_the_mean_size": 28.8, "mean_absolute_difference_in_changes_between_members_as_percent_of_their_mean_size": 8.7}, "HSE06 against r²SCAN+rVV10": {"on_each_member's_sign": {"agree": 6, "disagree": 0}, "on_each_pair's_order": {"agree": 13, "disagree": 0, "too_close_to_tell": 2}, "mean_difference": 1.06, "mean_absolute_difference_as_percent_of_the_mean_size": 26.1, "mean_absolute_difference_in_changes_between_members_as_percent_of_their_mean_size": 12.5}}}, {"quantity": "the crystal's ionisation energy through the film's faces, as their mean, in eV", "methods_and_checks": ["Single points, in VASP unless another code is named, on r²SCAN+rVV10 structures that the learned potential PET-MAD searched, at 0 K with static nuclei. One-shot HSE06 is HSE06's energy and levels on r²SCAN+rVV10's orbitals, without self-consistency. The crystals' ionisation energies in HSE06, one-shot or self-consistent, against 9 from photoemission on oxides and GaN: 7% off on average (our mark is 10%), and 3 are too large in size; the changes between them are 71% off (mark 50%), and 24 of 27 go the right way. This missed our marks. A search with twice the effort, from another seed, found a lower form, by over 0.02 J/m², in 0 of 40 bare films that keep their phase. The largest gain was 0.00 J/m², or 0% of their mean surface energy. The records give the forms so found, but a film with no such start may have missed as much. One-shot gaps are wider than self-consistent ones by 10% in TiO2, 32% in CeO2, and within 5% of them in our other compounds that had both."], "members": [{"member": "3 layers", "note": "Its cut leaves two unlike faces.", "r²SCAN+rVV10": 6.81, "one-shot HSE06": 7.55, "HSE06": 7.51}, {"member": "4 layers", "r²SCAN+rVV10": 6.35, "one-shot HSE06": 7.08, "HSE06": 7.01}, {"member": "5 layers", "note": "Its cut leaves two unlike faces.", "r²SCAN+rVV10": 6.55, "one-shot HSE06": 7.28, "HSE06": 7.22}, {"member": "6 layers", "r²SCAN+rVV10": 6.31, "one-shot HSE06": 7.04, "HSE06": 6.96}, {"member": "7 layers", "note": "Its cut leaves two unlike faces.", "r²SCAN+rVV10": 6.53, "one-shot HSE06": 7.26, "HSE06": 7.19}, {"member": "8 layers", "r²SCAN+rVV10": 6.31, "one-shot HSE06": 7.04, "HSE06": 6.97}, {"member": "10 layers", "r²SCAN+rVV10": 6.32, "one-shot HSE06": 7.05}, {"member": "12 layers", "r²SCAN+rVV10": 6.32, "one-shot HSE06": 7.05}, {"member": "16 layers", "r²SCAN+rVV10": 6.31, "one-shot HSE06": 7.04}], "agreement": {"margin": 0.05, "all methods": {"on_each_member's_sign": {"agree": 9, "disagree": 0}, "on_each_pair's_order": {"agree": 20, "disagree": 0, "too_close_to_tell": 16}}, "one-shot HSE06 against r²SCAN+rVV10": {"on_each_member's_sign": {"agree": 9, "disagree": 0}, "on_each_pair's_order": {"agree": 20, "disagree": 0, "too_close_to_tell": 16}, "mean_difference": 0.731, "mean_absolute_difference_as_percent_of_the_mean_size": 11.4, "mean_absolute_difference_in_changes_between_members_as_percent_of_their_mean_size": 1.3}, "HSE06 against r²SCAN+rVV10": {"on_each_member's_sign": {"agree": 6, "disagree": 0}, "on_each_pair's_order": {"agree": 11, "disagree": 0, "too_close_to_tell": 4}, "mean_difference": 0.667, "mean_absolute_difference_as_percent_of_the_mean_size": 10.3, "mean_absolute_difference_in_changes_between_members_as_percent_of_their_mean_size": 8.2}}}, {"quantity": "the mean surface stress, in N/m", "methods_and_checks": ["Single points, in VASP unless another code is named, on r²SCAN+rVV10 structures that the learned potential PET-MAD searched, at 0 K with static nuclei. One-shot HSE06 is HSE06's energy and levels on r²SCAN+rVV10's orbitals, without self-consistency. It hasn't been checked against measurements. A search with twice the effort, from another seed, found a lower form, by over 0.02 J/m², in 0 of 40 bare films that keep their phase. The largest gain was 0.00 J/m², or 0% of their mean surface energy. The records give the forms so found, but a film with no such start may have missed as much."], "members": [{"member": "3 layers", "note": "Its cut leaves two unlike faces.", "r²SCAN+rVV10": 1.82}, {"member": "4 layers", "r²SCAN+rVV10": -0.27}, {"member": "5 layers", "note": "Its cut leaves two unlike faces.", "r²SCAN+rVV10": 1.7}, {"member": "6 layers", "r²SCAN+rVV10": 0.17}, {"member": "7 layers", "note": "Its cut leaves two unlike faces.", "r²SCAN+rVV10": 1.66}, {"member": "8 layers", "r²SCAN+rVV10": 0.25}, {"member": "10 layers", "r²SCAN+rVV10": 0.3}, {"member": "12 layers", "r²SCAN+rVV10": 0.3}, {"member": "16 layers", "r²SCAN+rVV10": 0.27}]}]}